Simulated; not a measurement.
{"formula": "CaGe(PO4)2", "space_group": "C2/m", "property": "spin–orbit splittings at the band edges", "method": {"name": "r²SCAN with spin–orbit coupling", "program": "dft", "known_error": "In our tests on 11 semiconductors with no atom heavier than tellurium, r²SCAN's split-off energies were typically 5% under the measured ones (in Carrier and Wei, arXiv:cond-mat/0403409), while its gaps are usually too narrow, and its spin splittings have had only one test against measurement (Sakano et al., arXiv:1205.3005)."}, "notes": ["The bands, and so the gap, were made self-consistent with spin–orbit coupling, with no atom moved.", "The crystal has an inversion, which with time reversal keeps every level twofold, so no band's spins are split.", "Coordinates of k are in the reciprocal axes of the conventional cell.", "The remaining notes are on the crystal's structure and ground state.", "A measured crystal that otherwise matches it is reported with a distortion to a lower symmetry, which the calculated one lacks.", "The gap in r²SCAN is typically 20 to 30% too narrow, by our tests."], "structure": {"cell": {"a": 7.742, "b": 5.112, "c": 6.992, "beta": 92.7}, "sites": [["Ca", "2a", 0, 0, 0], ["Ge", "2c", 0, 0, 0.5], ["P", "4i", 0.3635, 0, 0.7167], ["O", "4i", 0.2338, 0, 0.5452], ["O", "4i", 0.2937, 0, 0.913], ["O", "8j", 0.0208, 0.2514, 0.3021]], "relaxed_in": "r²SCAN", "starting_structure": "a calculated one from the Open Quantum Materials Database"}, "values": {"r²SCAN_gap_without_the_coupling_eV": 5.08, "r²SCAN_gap_with_the_coupling_eV": 5.08, "valence_top_at": "zone-boundary point k = (1, 0, 0)", "conduction_bottom_at": "Γ", "valence_spin_splitting_meV": 0, "valence_spin_splitting_coefficient_α_eV_Å": 0, "conduction_spin_splitting_meV": 0, "conduction_spin_splitting_coefficient_α_eV_Å": 0}, "ground_state": {"method": "r²SCAN", "program": "dft", "energy_above_hull_meV_per_atom": 0, "magnetic_order": "none"}, "notes_on_the_results": {"notes": ["Without the coupling, neither edge is a threefold level that lies clear of the other bands, so no split-off energy is given."]}, "run_times": {"this_property": ["r²SCAN+SOC single point with band energies (12 atoms, 75 k-points, with a search for the band edges over many further k-points): 11 s on 16 vCPUs (AMD EPYC)."]}}